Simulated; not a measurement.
{"formula": "ZrV(PO4)2", "space_group": "C2/m", "property": "magnetic ground state among collinear orders", "method": {"name": "r²SCAN+U (U = 1 eV on V)", "program": "dft", "known_error": "On oxides and halides with a U in our tests, it told rightly whether a magnet has a net moment or is an antiferromagnet in 158 of 184, missed measured ordered moments by 0.3 μB on average, and gave an order to 10 of 11 that really have none. Its competing phases and elements may have used one too. Put on one zero, their energies agreed within 0.13 meV per atom in nine of ten, but about one magnetic run in fifty ended in another state."}, "notes": ["The moments are spins alone, and a site's is that within a sphere whose radius is about 0.4 of its atom's shortest bond.", "In our tests on oxides, the gap in r²SCAN with a U missed measured ones by 0.5 eV on average, and was about as often too wide as too narrow."], "caution": "Some of these results are doubtful; see the notes after them.", "values": {"magnetic_order": "antiferromagnetic", "kind_of_order_is_decided_in_this_method": true, "net_moment_μB_per_formula_unit": 0.0, "site_moments_μB": {"V": [2.22, -2.22]}, "list_of_orders": [{"order": "the ground state's order (spins opposed in half of the V–V pairs at 4.88 Å and all at 6.54 Å)", "energy_meV_per_magnetic_atom": -4.8}, {"order": "spins opposed in all of the V–V pairs at 4.88 Å and all at 6.54 Å", "energy_meV_per_magnetic_atom": -4.5}, {"order": "spins opposed in half of the V–V pairs at 4.88 Å and none at 6.54 Å", "energy_meV_per_magnetic_atom": -3.0}, {"order": "spins opposed in all of the V–V pairs at 4.88 Å and none at 6.54 Å", "energy_meV_per_magnetic_atom": -2.7}, {"order": "parallel spins", "energy_meV_per_magnetic_atom": 0}]}, "structure": {"cell": {"a": 8.161, "b": 5.363, "c": 6.537, "beta": 90.92}, "sites": [["Zr", "2a", 0, 0, 0], ["V", "2c", 0, 0, 0.5], ["P", "4i", 0.3502, 0, 0.7421], ["O", "4i", 0.2441, 0, 0.9347], ["O", "4i", 0.2528, 0, 0.5479], ["O", "8j", 0.0369, 0.2635, 0.2411]], "relaxed_in": "r²SCAN+U (U = 1 eV on V)", "starting_structure": "a calculated one from the Alexandria database"}, "ground_state": {"method": "r²SCAN+U", "program": "dft", "energy_above_hull_meV_per_atom": 44}, "notes_on_the_results": {"notes": ["By their coarse meshes of k-points, the list's energies can be several meV off.", "Spins are opposed in half of the V–V pairs at 4.88 Å and in all at 5.36 Å. The spins form alternating (1 1 −1) layers, 3.7 Å apart.", "This is the lowest state found from seven collinear starts. The list's distances and energies, per V, are from rougher runs with fewer k-points, on the structure relaxed from parallel spins. With the full k-points, and relaxed only where that promised a gain, this state lies 4.8 meV per V below parallel spins. Relaxing this order promised next to no gain, so its structure is the one to which the parallel start relaxed. The list leaves out further states, from −1.9 up."]}}